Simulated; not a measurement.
{"formula": "C18H16CoN14O2", "space_group": "P-1", "property": "Bader charges", "method": {"name": "r²SCAN+rVV10, with Bader's analysis of the density", "program": "our DFT code", "known_error": "In our tests on over 100 crystals, our DFT code's and VASP's mean charges of an element differed by 0.01 e in the median, and by about 0.3 e at most, in perchlorates, where our DFT code's match a calculation with all the electrons."}, "notes": ["Sites are numbered by element in the order of the structure's list, and are given only where an element's atoms differ by 0.05 e or more.", "A Bader charge is not an oxidation state: in a salt it's usually smaller, and in an alloy it also counts how the atoms share the space.", "Our own script averages the atoms' charges, and gives any maximum of the density on a bond between two like atoms of a non-metal or metalloid to those atoms.", "The remaining notes are on the crystal's structure and ground state.", "Without a U, the gap in r²SCAN+rVV10 of a compound with moments on an open d shell can be several times too narrow.", "r²SCAN+rVV10 can choose the wrong magnetic order, or give one to a crystal that really has none."], "caution": "The crystal's structure or ground state is in some doubt; see the notes after the results.", "values": {"mean_charges_e": {"Co": 1.45, "C": 0.78, "O": -1.24, "N": -1.22, "H": 0.26}, "charges_of_unlike_sites_e": {"C1": 1.05, "C2": -0.02, "C3": 0.95, "C4": 0.0, "C5": -0.03, "C6": 0.54, "C7": 1.76, "C8": 1.07, "C9": 1.7, "N1": -0.82, "N2": -1.38, "N3": -1.41, "N4": -1.31, "N5": -1.51, "N6": -0.79, "N7": -1.36, "H1": 0.08, "H2": 0.21, "H3": 0.14, "H4": 0.62, "H5": 0.09, "H6": 0.11, "H7": 0.64, "H8": 0.19}, "mean_basin_volumes_Å3": {"Co": 9.0, "C": 8.9, "O": 17.6, "N": 15.2, "H": 4.6}}, "structure": {"cell": {"a": 5.679, "b": 7.476, "c": 11.624, "alpha": 90.5, "beta": 90.03, "gamma": 87.96}, "sites": [["Co", "1a", 0, 0, 0], ["C", "2i", 0.0116, 0.141, 0.7539], ["C", "2i", 0.0162, 0.6575, 0.664], ["C", "2i", 0.076, 0.2022, 0.5452], ["C", "2i", 0.1447, 0.7163, 0.4721], ["C", "2i", 0.1895, 0.6442, 0.5797], ["C", "2i", 0.1962, 0.2558, 0.3628], ["C", "2i", 0.2405, 0.6257, 0.9643], ["C", "2i", 0.339, 0.0343, 0.681], ["C", "2i", 0.4108, 0.4359, 0.8342], ["O", "2i", 0.2698, 0.1475, 0.0768], ["N", "2i", 0.1301, 0.058, 0.8353], ["N", "2i", 0.1366, 0.1286, 0.6541], ["N", "2i", 0.1975, 0.766, 1.0059], ["N", "2i", 0.2437, 0.1859, 0.4661], ["N", "2i", 0.2822, 0.4646, 0.9262], ["N", "2i", 0.3379, 0.9898, 0.7895], ["N", "2i", 0.4777, 0.6037, 0.247], ["H", "2i", 0.042, 0.6024, 0.749], ["H", "2i", 0.157, 0.7884, 0.2355], ["H", "2i", 0.2752, 0.7051, 0.4043], ["H", "2i", 0.3073, 0.2496, 0.0297], ["H", "2i", 0.3348, 0.2429, 0.2988], ["H", "2i", 0.3575, 0.577, 0.5979], ["H", "2i", 0.4161, 0.0981, 0.1111], ["H", "2i", 0.4744, 0.0016, 0.6182]], "relaxed_in": "r²SCAN+rVV10", "starting_structure": "a measured one from the Crystallography Open Database"}, "ground_state": {"method": "r²SCAN+rVV10", "program": "our DFT code", "energy_above_hull_meV_per_atom": 248, "magnetic_order": "ferromagnetic", "kind_of_order_is_decided_in_this_method": false}, "notes_on_the_results": {"notes": ["The remaining notes are on the crystal's structure and ground state.", "Its volume ends 6% smaller than in the measured structure from which it began. The calculation leaves out thermal and zero-point expansion.", "The magnetic order is undecided, since the lowest states are too close to rank with confidence."]}, "run_times": {"this_property": ["Our DFT code, r²SCAN+rVV10 single point with Bader charges (51 atoms, 96 k-points, spin-polarised): 2.9 min on 16 vCPUs (AMD EPYC)."]}}